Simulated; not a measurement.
{"formula": "CdRh2O4", "space_group": "Fd-3m", "property": "Bader charges", "method": {"name": "r²SCAN, with Bader's analysis of the density", "program": "our DFT code", "known_error": "In our tests on over 100 crystals, our DFT code's and VASP's mean charges of an element differed by 0.01 e in the median, and by about 0.3 e at most, in perchlorates, where our DFT code's match a calculation with all the electrons."}, "notes": ["A Bader charge is not an oxidation state: in a salt it's usually smaller, and in an alloy it also counts how the atoms share the space.", "Our own script averages the atoms' charges, and gives any maximum of the density on a bond between two like atoms of a non-metal or metalloid to those atoms.", "The remaining notes are on the crystal's structure and ground state.", "The gap of an oxide of Zn, Cd, In or tetravalent Sn in r²SCAN is often half the real one."], "values": {"mean_charges_e": {"Cd": 1.28, "Rh": 1.36, "O": -1.0}, "mean_basin_volumes_Å3": {"Cd": 17.2, "Rh": 12.2, "O": 10.9}}, "structure": {"origin_choice": 2, "cell": {"a": 8.795}, "sites": [["Cd", "8a", 0.125, 0.125, 0.125], ["Rh", "16d", 0.5, 0.5, 0.5], ["O", "32e", 0.2679, 0.2679, 0.2679]], "relaxed_in": "r²SCAN", "starting_structure": "a measured one from the Crystallography Open Database"}, "ground_state": {"method": "r²SCAN", "program": "our DFT code", "energy_above_hull_meV_per_atom": 0, "magnetic_order": "none"}, "run_times": {"this_property": ["Our DFT code, r²SCAN single point with Bader charges (14 atoms, 6×6×6 k-mesh): 12 s on 4 vCPUs (AMD EPYC)."]}}